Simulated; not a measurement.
{"material": "amorphous SiO₂/largely crystalline HfO₂ with an oxide layer of 75% Nb and 25% Mg", "family": "dipole layers between amorphous silica and largely crystalline hafnia", "design": {"dopant": "Mg", "codopant": "Nb", "share": 75}, "added_cations_1e14_per_cm2": {"Mg": 1.81, "Nb": 5.44}, "method": "Learned potentials made this structure. NEP89 quenched the two films, and PET-MAD relaxed them, and then, with every mass set to 25 u, melted the middle of the stack at 5000 K, held it at 3200 K for 4.5 ps, cooled it to 1400 K in 9 ps and then to 100 K, and relaxed it. r²SCAN at 500 eV (PAW, Γ point, dipole correction) then relaxed it for up to 12 steps, towards 0.12 eV/Å. Atoms tagged 0 stayed where the potentials put them, and those tagged 2 moved as one body. The undoped stacks' and crystalline oxides' values were calculated beforehand in the DFT code, with the same PAW files. A threshold shift is the vacuum step of a blank, which is the same stack with a layer of HfO₂, less this stack's.", "check_against_measurements": "This method missed its check: for six elements, differences between mean shifts were 0.32 V off, where 0.25 was allowed and predicting no change gives 0.44. That supports a large change's direction, and not its size. The other quantities are unchecked. No measured shift was compared for Nb.", "limits": "There is no silicon channel, gate metal or fixed charge, and the layer was put at the interface by hand. The potentials have no explicit long-range electrostatics. PET-MAD's energies favour large dipoles more than r²SCAN's do, so it probably exaggerates differences between layers. The slab's free faces can set its gap. The melt's height is fixed by an assumed volume for each oxide, which the added thickness mostly repeats.", "note": "This is one small glass. Its step scatters from glass to glass by 0.6 to 1.2 V, depending on the layer, so only the mean of many is a prediction. A state's shares are as the DFT code divides it among the atoms, and another division would give other shares.", "zero_of_the_shifts": "The blank only adds HfO₂ to HfO₂, which should shift nothing, yet its vacuum step lies 0.26 ± 0.05 V from that of the stack with no layer, for an unknown cause. So the zero of these shifts is unsure by about that much, and those from the blank were mostly more negative than the measured ones. This layer's mean shift is negative from the blank and positive from the stack with no layer, so the calculation doesn't show which way it moves a threshold.", "threshold_shift_of_all_cells_V": {"mean": -0.23, "standard_error": 0.07, "cells": 128, "mean_from_the_stack_with_no_layer": 0.035}, "r2SCAN": {"vacuum_step_hafnia_less_silica_eV": -1.552, "slab_gap_eV": 2.778, "highest_filled_state_shares": {"Si": 0.04, "O": 0.94, "Hf": 0.0, "Nb": 0.0, "Mg": 0.01}, "lowest_empty_state_shares": {"Si": 0.02, "O": 0.32, "Hf": 0.01, "Nb": 0.64, "Mg": 0.0}, "threshold_shift_V": -0.281, "largest_force_left_eV_per_angstrom": 0.104, "dopants": {"Mg": {"effective_coordination_number": 3.88, "oxygen_bond_angstrom": 1.988, "share_of_its_oxygens_on_Si": 0.75, "share_of_its_oxygens_on_Hf": 0.12}, "Nb": {"effective_coordination_number": 4.88, "oxygen_bond_angstrom": 1.923, "share_of_its_oxygens_on_Si": 0.46, "share_of_its_oxygens_on_Hf": 0.43}}, "Si_O_Si_bridges": 39, "oxygens_on_one_Si": 18, "O_O_bonds": 0}, "structure_from_the_learned_potentials": {"cell_angstrom": [10.5, 10.5, 30.0], "elements": "Si O O O O Si O Si O O O O O O O O Si O O O O Si Si O Si Si Si Si O O O O O O O O O Si O O O Si Si O O O Si O Si Si Si Si O O Si O O O O O O O Si Si O O Si Si O Si O O Hf O O O Hf O O Hf O Hf Hf Hf O O O Hf Hf Hf O O O O O O O O O O O Hf O Hf Hf O O O Hf Hf O Hf O Hf O O O O O Hf Hf O O O O O Hf O O O O Hf Hf O Hf O O O O O O O Hf Hf O Nb O Nb O Nb O O Nb O Nb O O Mg O Mg O O Nb O O O O O O", "tags": "1111100110011010000000000111011101111111110010011001101101101011000000012121111111212112121212121221222211211111112122222122211122122111222212221111111111111111111111111", "positions_angstrom": [[1.934, 3.729, 12.19], [8.249, 4.025, 16.141], [4.509, 7.584, 16.386], [2.933, 7.582, 11.611], [4.189, 0.393, 10.651], [8.188, 0.898, 7.122], [1.486, 5.811, 5.473], [4.048, 1.608, 11.827], [9.282, 8.194, 13.164], [5.612, 6.841, 7.469], [10.018, 4.666, 8.732], [6.722, 4.397, 11.996], [10.013, 2.373, 14.638], [2.063, 1.444, 8.093], [8.829, 8.974, 10.647], [3.98, 1.221, 6.144], [5.26, 0.381, 6.715], [0.76, 6.857, 7.788], [5.217, 0.581, 8.315], [10.128, 4.132, 6.226], [8.543, 2.496, 7.448], [6.962, 6.324, 8.268], [1.515, 7.2, 6.382], [6.756, 0.891, 6.31], [4.861, 9.972, 9.424], [1.72, 6.515, 11.335], [10.013, 2.115, 11.197], [5.622, 0.796, 17.184], [9.312, 0.175, 6.147], [5.506, 6.754, 11.446], [8.193, 6.52, 11.469], [4.56, 9.094, 12.684], [3.102, 7.544, 6.596], [1.821, 3.218, 13.738], [7.979, 6.719, 15.701], [2.023, 5.332, 12.389], [6.264, 9.409, 10.037], [1.67, 9.02, 15.64], [1.616, 10.383, 10.251], [10.25, 1.6, 9.676], [6.63, 5.463, 9.593], [8.523, 2.7, 15.258], [1.259, 4.335, 6.186], [4.125, 8.691, 8.73], [1.799, 5.762, 9.922], [7.865, 5.227, 7.402], [2.407, 1.551, 6.462], [5.63, 2.014, 12.185], [9.261, 7.741, 11.616], [0.943, 5.465, 8.609], [9.067, 4.085, 7.481], [7.752, 9.161, 9.433], [5.562, 2.202, 16.504], [0.387, 9.993, 8.012], [7.05, 2.856, 12.394], [0.517, 3.399, 11.434], [1.448, 0.438, 5.766], [8.411, 2.386, 11.572], [2.628, 5.84, 17.994], [7.754, 7.709, 8.701], [0.297, 7.263, 11.369], [8.077, 10.421, 8.467], [6.769, 5.788, 11.167], [4.461, 7.518, 12.408], [0.643, 8.482, 5.829], [5.111, 9.277, 6.39], [0.287, 9.986, 6.389], [4.492, 8.036, 7.274], [2.027, 2.975, 5.729], [0.948, 0.635, 9.013], [1.867, 4.512, 7.689], [3.249, 3.024, 11.484], [8.422, 9.68, 22.989], [2.557, 6.054, 20.881], [4.541, 9.673, 24.475], [2.352, 9.619, 16.958], [2.336, 8.001, 20.383], [8.279, 9.512, 20.899], [5.858, 2.206, 20.338], [6.045, 4.307, 20.536], [4.524, 4.719, 19.375], [9.642, 8.158, 20.074], [0.587, 0.918, 24.086], [2.31, 0.985, 17.573], [7.307, 0.931, 22.706], [9.076, 6.276, 20.815], [0.68, 3.009, 20.565], [5.838, 0.926, 24.099], [2.416, 4.264, 19.698], [3.179, 6.164, 22.995], [2.2, 1.748, 15.627], [1.732, 9.666, 24.513], [6.213, 6.171, 21.175], [4.541, 6.167, 24.477], [0.951, 7.634, 19.018], [1.733, 6.163, 24.514], [5.281, 10.128, 16.082], [6.986, 6.179, 24.527], [1.736, 2.664, 24.512], [6.524, 7.102, 18.651], [4.591, 4.423, 22.511], [0.589, 7.916, 24.09], [4.587, 0.921, 22.514], [0.588, 4.416, 24.089], [7.727, 5.55, 17.416], [0.268, 0.808, 17.34], [4.544, 2.675, 24.468], [9.296, 1.001, 19.369], [0.379, 1.011, 20.585], [5.941, 7.952, 20.407], [0.893, 4.934, 16.104], [4.159, 0.928, 20.333], [9.036, 9.063, 18.417], [4.617, 6.364, 17.952], [9.834, 0.93, 22.502], [3.309, 2.752, 20.871], [9.838, 7.924, 22.506], [4.591, 7.915, 22.517], [9.791, 9.679, 24.46], [5.838, 4.426, 24.101], [8.424, 6.179, 22.995], [6.628, 8.783, 14.285], [7.309, 7.927, 22.709], [6.987, 2.677, 24.521], [6.984, 9.677, 24.518], [5.81, 10.05, 20.455], [9.547, 4.352, 20.326], [8.981, 9.499, 15.89], [2.06, 0.916, 22.698], [9.792, 6.174, 24.468], [8.375, 2.703, 20.964], [8.422, 2.68, 22.99], [3.177, 9.667, 22.996], [3.267, 9.688, 20.987], [7.378, 0.863, 20.207], [8.246, 1.433, 16.189], [9.836, 4.428, 22.505], [2.065, 7.914, 22.705], [7.309, 4.432, 22.71], [2.061, 4.415, 22.7], [0.618, 9.409, 20.715], [9.795, 2.676, 24.462], [5.84, 7.923, 24.104], [3.177, 2.667, 22.991], [7.696, 4.482, 19.233], [4.722, 8.643, 14.916], [0.531, 4.874, 19.018], [8.279, 8.243, 14.781], [0.836, 7.705, 16.085], [9.047, 0.192, 17.456], [4.629, 6.893, 13.879], [3.842, 4.361, 15.352], [0.75, 6.326, 17.48], [0.082, 1.073, 12.347], [2.302, 3.697, 15.885], [2.474, 3.152, 17.765], [2.085, 0.898, 19.543], [5.73, 3.797, 15.605], [0.807, 10.153, 14.757], [2.748, 9.73, 11.676], [9.456, 6.476, 17.948], [6.969, 0.524, 18.176], [1.009, 1.338, 13.973], [4.333, 0.749, 18.27], [4.165, 7.762, 19.485], [5.846, 5.184, 16.927], [2.941, 0.9, 12.847], [2.833, 8.802, 14.55], [7.377, 2.848, 14.02]]}, "structure_after_r2SCAN": {"cell_angstrom": [10.5, 10.5, 30.0], "elements": "Si O O O O Si O Si O O O O O O O O Si O O O O Si Si O Si Si Si Si O O O O O O O O O Si O O O Si Si O O O Si O Si Si Si Si O O Si O O O O O O O Si Si O O Si Si O Si O O Hf O O O Hf O O Hf O Hf Hf Hf O O O Hf Hf Hf O O O O O O O O O O O Hf O Hf Hf O O O Hf Hf O Hf O Hf O O O O O Hf Hf O O O O O Hf O O O O Hf Hf O Hf O O O O O O O Hf Hf O Nb O Nb O Nb O O Nb O Nb O O Mg O Mg O O Nb O O O O O O", "tags": "1111100110011010000000000111011101111111110010011001101101101011000000012121111111212112121212121221222211211111112122222122211122122111222212221111111111111111111111111", "positions_angstrom": [[1.74, 3.645, 12.164], [8.092, 3.727, 16.16], [4.295, 7.475, 16.298], [2.801, 7.496, 11.602], [4.128, 0.347, 10.628], [8.188, 0.898, 7.122], [1.486, 5.811, 5.473], [3.891, 1.553, 11.784], [9.231, 8.094, 13.145], [5.612, 6.841, 7.469], [10.018, 4.666, 8.732], [6.614, 4.345, 11.958], [9.822, 2.172, 14.593], [2.063, 1.444, 8.093], [8.798, 8.955, 10.657], [3.98, 1.221, 6.144], [5.26, 0.381, 6.715], [0.76, 6.857, 7.788], [5.217, 0.581, 8.315], [10.128, 4.132, 6.226], [8.543, 2.496, 7.448], [6.962, 6.324, 8.268], [1.515, 7.2, 6.382], [6.756, 0.891, 6.31], [4.861, 9.972, 9.424], [1.605, 6.422, 11.336], [9.868, 2.066, 11.126], [5.404, 0.678, 17.051], [9.312, 0.175, 6.147], [5.358, 6.654, 11.343], [8.041, 6.512, 11.481], [4.478, 8.977, 12.614], [3.102, 7.544, 6.596], [1.593, 3.076, 13.682], [7.854, 6.382, 15.497], [1.857, 5.242, 12.401], [6.26, 9.416, 10.04], [1.484, 8.818, 15.482], [1.59, 10.384, 10.254], [10.206, 1.583, 9.617], [6.612, 5.422, 9.555], [8.318, 2.461, 15.191], [1.259, 4.335, 6.186], [4.125, 8.691, 8.73], [1.796, 5.693, 9.928], [7.865, 5.227, 7.402], [2.407, 1.551, 6.462], [5.461, 2.002, 12.137], [9.169, 7.68, 11.592], [0.943, 5.465, 8.609], [9.067, 4.085, 7.481], [7.744, 9.162, 9.43], [5.349, 2.094, 16.396], [0.387, 9.993, 8.012], [6.907, 2.79, 12.316], [0.316, 3.379, 11.404], [1.448, 0.438, 5.766], [8.253, 2.308, 11.474], [2.406, 5.61, 17.774], [7.754, 7.709, 8.701], [0.165, 7.13, 11.291], [8.077, 10.421, 8.467], [6.661, 5.732, 11.13], [4.341, 7.4, 12.341], [0.643, 8.482, 5.829], [5.111, 9.277, 6.39], [0.287, 9.986, 6.389], [4.492, 8.036, 7.274], [2.027, 2.975, 5.729], [0.948, 0.635, 9.013], [1.867, 4.512, 7.689], [3.05, 2.947, 11.441], [8.157, 9.444, 22.836], [2.324, 5.826, 20.722], [4.276, 9.437, 24.322], [2.117, 9.424, 16.823], [2.106, 7.772, 20.23], [8.011, 9.255, 20.759], [5.614, 1.978, 20.214], [5.79, 4.079, 20.376], [4.288, 4.496, 19.202], [9.398, 7.923, 19.925], [0.322, 0.683, 23.933], [2.062, 0.779, 17.443], [7.042, 0.695, 22.553], [8.825, 6.038, 20.662], [0.43, 2.772, 20.414], [5.574, 0.69, 23.946], [2.186, 4.031, 19.548], [2.914, 5.928, 22.842], [2.007, 1.584, 15.528], [1.467, 9.43, 24.36], [5.962, 5.936, 21.039], [4.276, 5.932, 24.324], [0.724, 7.407, 18.868], [1.469, 5.928, 24.361], [5.092, 10.021, 15.935], [6.722, 5.944, 24.374], [1.472, 2.429, 24.36], [6.307, 6.863, 18.518], [4.326, 4.188, 22.358], [0.325, 7.681, 23.937], [4.323, 0.685, 22.361], [0.324, 4.18, 23.936], [7.502, 5.326, 17.286], [0.011, 0.651, 17.225], [4.28, 2.44, 24.315], [9.058, 0.767, 19.257], [0.153, 0.772, 20.459], [5.71, 7.719, 20.263], [0.624, 4.705, 15.967], [3.915, 0.696, 20.183], [8.736, 8.863, 18.322], [4.392, 6.163, 17.784], [9.569, 0.695, 22.349], [3.058, 2.523, 20.72], [9.574, 7.689, 22.353], [4.327, 7.68, 22.364], [9.527, 9.444, 24.307], [5.573, 4.19, 23.948], [8.16, 5.944, 22.842], [6.499, 8.559, 14.259], [7.045, 7.692, 22.556], [6.722, 2.441, 24.368], [6.719, 9.441, 24.366], [5.559, 9.824, 20.287], [9.307, 4.121, 20.172], [8.851, 9.188, 15.86], [1.796, 0.68, 22.545], [9.528, 5.938, 24.315], [8.124, 2.478, 20.817], [8.158, 2.444, 22.838], [2.912, 9.431, 22.843], [3.019, 9.458, 20.839], [7.133, 0.637, 20.082], [7.972, 1.096, 15.954], [9.571, 4.192, 22.352], [1.8, 7.679, 22.552], [7.044, 4.197, 22.558], [1.796, 4.18, 22.547], [0.368, 9.175, 20.569], [9.53, 2.44, 24.309], [5.575, 7.688, 23.951], [2.912, 2.432, 22.838], [7.452, 4.258, 19.096], [4.566, 8.514, 14.82], [0.308, 4.672, 18.881], [8.15, 7.982, 14.702], [0.678, 7.477, 15.913], [8.803, -0.02, 17.336], [4.497, 6.747, 13.793], [3.616, 4.201, 15.195], [0.511, 6.109, 17.32], [-0.073, 0.997, 12.248], [2.1, 3.54, 15.796], [2.252, 2.936, 17.667], [1.848, 0.657, 19.406], [5.515, 3.638, 15.403], [0.619, 9.968, 14.624], [2.682, 9.635, 11.665], [9.223, 6.284, 17.808], [6.743, 0.378, 18.042], [0.814, 1.182, 13.899], [4.104, 0.585, 18.116], [3.933, 7.523, 19.34], [5.637, 5.032, 16.722], [2.828, 0.811, 12.81], [2.667, 8.646, 14.403], [7.212, 2.75, 13.943]]}, "run_times": ["melt and quench of 2 cells with the learned potential PET-MAD, 64 runs (169 atoms): 3,470 to 7,090 s each on 4 vCPUs (AMD EPYC, Intel Xeon).", "r²SCAN relaxation, 128 runs (169 atoms): 114 to 1,054 s each on 16 vCPUs (AMD EPYC, Intel Xeon).", "HSE06 single point, 4 runs (169 atoms): 475 to 845 s each on 16 vCPUs (AMD EPYC, Intel Xeon)."]}